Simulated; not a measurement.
{"formula": "Ni2AuSe4", "space_group": "P-1", "property": "relaxed structure and formation energy", "method": {"name": "r²SCAN", "program": "dft", "known_error": "On compounds other than oxides and halides in our tests, it missed measured formation enthalpies by 0.06 eV per atom and volumes by 1.6% on average. Its competing phases and elements may have used any of our builds. Put on one zero, their energies agreed within 0.13 meV per atom in nine of ten, but about one magnetic run in fifty ended in another state."}, "notes": ["A learned potential took the relaxation's first steps, and DFT finished it. No distortion of lower symmetry was looked for, except any that an order of spins or orbitals brings, so the crystal may be unstable against one.", "The values with spin–orbit coupling rest on a further run, with no atom moved. All the others leave it out.", "The hull is built from a list of measured and predicted phases of these elements, in the same method. Most of those were relaxed by a learned potential and then loosely by DFT, which in a few left the potential's cell as it was.", "In our tests the cohesive energies of 22 transition metals missed by 0.4 eV per atom on average, and a compound carries its elements' errors in proportion.", "The states at the Fermi level are averaged over about 0.1 eV.", "A label such as Se1 counts that element's sites, in the structure's order.", "The formation energy is relative to ferromagnetic fcc Ni, fcc Au and trigonal Se.", "Our list of phases has no other structure of this formula, so none was compared."], "values": {"formation_energy_eV_per_atom": -0.207, "energy_above_hull_meV_per_atom": 85, "cohesive_energy_eV_per_atom": 3.47, "band_gap_eV": 0.0, "states_at_fermi_level_per_eV_per_atom": 0.59, "unenhanced_sommerfeld_coefficient_mJ_per_K2_per_mol_of_atoms": 1.38, "density_g_per_cm3": 6.85, "volume_Å3_per_atom": 21.83, "magnetic_order": "none", "formation_energy_with_spin_orbit_eV_per_atom": -0.206, "band_gap_with_spin_orbit_eV": 0.0, "states_at_fermi_level_with_spin_orbit_per_eV_per_atom": 0.58, "dimensions_of_bonding": 3, "is_polar": false, "nearest_neighbours_Å": {"Ni–Se": 2.3, "Au–Se": 2.53}, "neighbours": {"Ni": "5 Se (2 at 2.30, 2 at 2.36 and 1 at 2.40 Å)", "Au": "4 Se (2 at 2.53 and 2 at 2.55 Å) [AuSe₄ square, angles 82 to 98°]", "Se1": "3 Ni (2 at 2.30 and 1 at 2.36 Å)", "Se2": "2 Ni at 2.36 and 2.40 Å and 2 Au at 2.53 and 2.55 Å"}, "shortest_distances_of_other_pairs_Å": {"Ni–Ni": 3.31, "Au–Au": 3.84, "Ni–Au": 3.85}, "lowest_mixture_of_other_formulas": [{"formula": "Ni3Se4", "space_group": "Fd-3m", "share_of_atoms": 0.5, "formation_energy_eV_per_atom": -0.368, "structure_is_from": "the Materials Project"}, {"formula": "AuSe", "space_group": "C2/m", "share_of_atoms": 0.286, "formation_energy_eV_per_atom": -0.132, "structure_is_from": "the Materials Project"}, {"formula": "NiSe2", "space_group": "Pa-3", "share_of_atoms": 0.214, "formation_energy_eV_per_atom": -0.325, "structure_is_from": "the Materials Project"}], "energy_above_that_mixture_meV_per_atom": 85}, "structure": {"cell": {"a": 3.838, "b": 6.381, "c": 6.491, "alpha": 79.15, "beta": 78.64, "gamma": 84.69}, "sites": [["Ni", "2i", 0.3514, 0.4624, 0.2878], ["Au", "1a", 0, 0, 0], ["Se", "2i", 0.1745, 0.6833, 0.5367], ["Se", "2i", 0.4599, 0.2604, 1.0095]], "relaxed_in": "r²SCAN", "before_relaxation": {"source": "a calculated one from the Alexandria database", "space_group": "P-1", "cell": {"a": 3.928, "b": 6.445, "c": 6.673, "alpha": 84.36, "beta": 76.65, "gamma": 86.65}, "sites": [["Ni", "2i", 0.3583, 0.4641, 0.2817], ["Au", "1a", 0, 0, 0], ["Se", "2i", 0.1859, 0.6666, 0.5607], ["Se", "2i", 0.4813, 0.2606, 0.9942]]}}, "notes_on_the_results": {"notes": ["Through its 5 Se, Ni shares edges with 3 Ni, and corners with 2 Ni (Ni–Se–Ni 111°) and 4 Au. Through its 4 Se, Au shares edges with 2 Au, and corners with 8 Ni.", "No lower state came from starting with parallel or opposed spins."]}, "run_times": {"relaxation_and_ground_state": ["The learned potential PET-OMat, first guess at the structure, which DFT may not use (7 atoms): 7 s on 4 vCPUs (Intel Xeon).", "r²SCAN single point, 2 runs (7 atoms): 17 s (60 k-points, spin-polarised) and 24 s (300 k-points, light settings) on 4 vCPUs (Intel Xeon).", "r²SCAN single point, 11 runs: from 5 s (7 atoms, 336 k-points, light settings) to 32 s (14 atoms, 168 k-points, spin-polarised, light settings) on 16 vCPUs, summing to 3.2 min.", "r²SCAN relaxation, 2 runs (7 atoms): 16 s (270 k-points, 7 steps) and 22 s (264 k-points, 9 steps) on 16 vCPUs (AMD EPYC).", "r²SCAN single point with band energies (7 atoms, 300 k-points, bands at 754 k-points): 16 s on 16 vCPUs (AMD EPYC).", "r²SCAN single point with density of states (7 atoms, 128 k-points, 1,024-point k-mesh for the density of states): 10 s on 16 vCPUs (AMD EPYC).", "r²SCAN+SOC single point with density of states (7 atoms, 128 k-points, 1,024-point k-mesh for the density of states): 44 s on 16 vCPUs (AMD EPYC).", "Together these used 84 vCPU-minutes."]}}